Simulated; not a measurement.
{"formula": "AuPaBr6", "space_group": "P-1", "property": "refractive index and optical absorption", "method": {"name": "r²SCAN+rVV10 by independent particles, moved to HSE06's gap, without excitons, local fields, phonons or spin–orbit coupling", "program": "dft", "known_error": "In our tests on 54 crystals with direct gaps over 1.2 eV, it missed the refractive index measured below the gap by 3% on average, while Abbe numbers were about a quarter too high, and absorption near the edge was often only half the measured."}, "notes": ["The onsets share the error of HSE06's gap. In our three tests on gaps that end in an empty f level, HSE06 without spin–orbit coupling lay 0 to 1.1 eV above the measured optical gap.", "Coordinates of k are in the reciprocal axes of the conventional cell.", "The remaining notes are on the crystal's structure and ground state.", "Few compounds of Pa have been made, so a missing competing phase is likelier than usual.", "Where empty 5f levels set the gap, that in r²SCAN+rVV10 can be far narrower than a hybrid functional's, and we haven't tested it against measurement.", "With spin–orbit coupling a gap in r²SCAN+rVV10 is usually too narrow, so it needn't be nearer the real one than the gap without."], "caution": "Some of these results are doubtful; see the notes after them.", "structure": {"cell": {"a": 7.103, "b": 6.623, "c": 7.311, "alpha": 111.1, "beta": 94.46, "gamma": 120.01}, "sites": [["Au", "1a", 0, 0, 0], ["Pa", "1d", 0.5, 0, 0], ["Br", "2i", 0.1075, 0.839, 0.7016], ["Br", "2i", 0.2623, 0.799, 0.2278], ["Br", "2i", 0.4196, 0.534, 0.7556]], "relaxed_in": "r²SCAN+rVV10", "starting_structure": "a calculated one from the Alexandria database"}, "values": {"refractive_index_at_long_wavelengths": 2.08, "electronic_permittivity": 4.33, "refractive_index_at_589_nm": 2.2, "refractive_index_at_589_nm_by_polarisation": {"at 40° from b": 2.14, "at 29° from c": 2.14, "at 25° from a": 2.32}, "birefringence_at_long_wavelengths": 0.153, "birefringence_at_589_nm": 0.189, "abbe_number": 8.2, "onset_of_direct_absorption_at_1_per_μm_eV": 2.77, "onset_above_band_gap_eV": 0.06, "onset_of_direct_absorption_at_10_per_μm_eV": 3.01, "direct_absorption_at_589_nm_per_μm": 0, "efficiency_of_an_ideal_solar_cell_0.5_μm_thick_by_direct_absorption_percent": 7.4}, "ground_state": {"method": "r²SCAN+rVV10", "program": "dft", "energy_above_hull_meV_per_atom": 16, "magnetic_order": "none"}, "notes_on_the_results": {"notes": ["Every transition is moved up by 1.08 eV, which makes the least direct gap 2.77 eV, as in HSE06. The band gap in HSE06 is 2.71 eV, and without phonons nothing is absorbed between the two.", "The transition across r²SCAN+rVV10's least direct gap, at a point near k = (0.03, 0.18, 0.32), is weak: its Kane energy 2|p|²/m is 0.12 eV, as a mean over polarisations. No transition at that point up to 3.0 eV higher has a mean Kane energy of 1 eV.", "Some polarisation reaches 1 per μm at 2.77 eV, and at 3.19 eV all of them do, a spread of 0.42 eV. The first polarisation lies at 6° from a and the last at 28° from c, 85° apart.", "Up to 10 eV, the mean ε₂, smoothed by 0.1 eV, has peaks of 2.4 at 3.6 eV, 2.9 at 4.1 eV, 4.7 at 6.5 eV and 4.6 at 8.2 eV.", "Sunlight (AM1.5G) offers 3.9 mA/cm² above the band gap of 2.71 eV, of which a film 500 nm thick on a mirror, with no reflection at its front, absorbs 3.4 by direct transitions. With only the radiative loss of a perfect absorber with that gap, a film's efficiency would be 7.4%.", "Local fields would lower the index and the absorption most for light polarised perpendicular to its chains. If p, d or f levels of Au and Pa form a band edge, spin–orbit coupling mixes them, which can brighten a weak or forbidden transition, though not one that parity forbids, and can shrink the spread between polarisations. r²SCAN+rVV10 misplaces the f levels of Pa, so the transitions from or to them are unreliable.", "Spin–orbit coupling, which is left out, narrows the least direct gap by 0.24 eV, and may move the onsets by as much. The Abbe number would be lower, with the edge so near to blue light."]}, "run_times": {"this_property": ["HSE06 single point with band energies (8 atoms, 48 k-points, bands at 6 k-points): 3.4 min on 16 vCPUs (Intel Xeon).", "r²SCAN+rVV10 single point with independent-particle optics (8 atoms, 72 k-points, 95 bands, k·p interpolation between the k-points): 77 s on 4 vCPUs (Intel Xeon).", "r²SCAN+rVV10 single point with independent-particle optics (8 atoms, 72 k-points, 1 k-point for the optics, 29 empty bands): 63 s on 4 vCPUs (Intel Xeon).", "Together these used 64 vCPU-minutes."]}}